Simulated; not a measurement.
{"formula": "La5AgTi2O7S5", "space_group": "Pnma", "property": "orbital make-up of the electronic states", "method": {"name": "r²SCAN, with Löwdin's projections of the states", "program": "our DFT code", "known_error": "In our tests on 61 crystals, our DFT code and VASP agreed within 0.05 eV on a centre and 1 point on a share nine times in ten, but another choice of orbitals often changes a share by 10 to 60% of itself, and typically moves a centre by 0.1 eV, or by 0.3 for an early metal's d and 0.7 for a metal's p."}, "notes": ["Our DFT code projects the states on free atoms' orbitals, made orthogonal by Löwdin's method, and our own script averages over energy, so counts and shares are approximate.", "A shell's centre is the mean energy of the middle 80% of its filled states, over all its element's atoms, and its marks are the means around their 10% and 90% points. Its count includes its share of the bonds, so a formally empty shell has one too.", "What a shell has below the lowest energy that is counted, as in the 2s bands of N, O and F, is left out, so its count can be short.", "Energies are from the valence-band top, and states are counted down to −12 eV. A shell may have gaps between its marks, so its centre is a mean and needn't be a level. Weight in a distant band can pull a mark far out, and the centre too.", "The shares of the highest filled and the lowest empty state are means over any states that are degenerate with them. Those within 0.3 eV can differ, since a flatter band nearby can outweigh that state.", "The rest of the states lies in shells that aren't named, such as most elements' outer s, or in no orbital, as between the atoms. Most metals' empty p shells aren't projected on, so their neighbours' counts and shares take in part of that weight.", "The d shell of La is wide enough to take in part of the neighbours' states, so its weight in the filled states can be too high.", "The f shell of La is empty in the free atom, so its count is mixed in from other states, and its weight in the filled states depends much on the projection.", "r²SCAN puts the empty f levels of La too low, so their share of the lowest empty states can be too high.", "The remaining notes are on the crystal's structure and ground state.", "r²SCAN puts Cu's and Ag's filled d levels too high, so such a compound's gap is typically 0.8 to 1.5 eV too narrow, and can close."], "structure": {"cell": {"a": 19.598, "b": 3.969, "c": 18.456}, "sites": [["Ag", "4c", 0.137, 0.25, 0.1528], ["La", "4c", 0.0399, 0.25, 0.8039], ["La", "4c", 0.1822, 0.25, 0.4705], ["La", "4c", 0.309, 0.25, 0.2147], ["La", "4c", 0.3934, 0.25, 0.4978], ["La", "4c", 0.4884, 0.25, 0.1229], ["Ti", "4c", 0.1968, 0.25, 0.886], ["Ti", "4c", 0.3773, 0.25, 0.8314], ["O", "4c", 0.107, 0.25, 0.9229], ["O", "4c", 0.1192, 0.25, 0.3463], ["O", "4c", 0.1708, 0.25, 0.7921], ["O", "4c", 0.2946, 0.25, 0.8936], ["O", "4c", 0.3001, 0.25, 0.401], ["O", "4c", 0.4287, 0.25, 0.2463], ["O", "4c", 0.4691, 0.25, 0.8061], ["S", "4c", 0.0254, 0.25, 0.0894], ["S", "4c", 0.129, 0.25, 0.62], ["S", "4c", 0.2199, 0.25, 0.0415], ["S", "4c", 0.3167, 0.25, 0.7211], ["S", "4c", 0.432, 0.25, 0.9669]], "relaxed_in": "r²SCAN", "starting_structure": "a measured one from the Crystallography Open Database"}, "values": {"filled_shells": {"Ag 4d": {"electrons_per_atom": 9.8, "centre_eV": -3.24, "lower_mark_eV": -4.3, "upper_mark_eV": -1.0}, "La 5d": {"electrons_per_atom": 1.4, "centre_eV": -3.12, "lower_mark_eV": -7.7, "upper_mark_eV": -1.1}, "La 4f": {"electrons_per_atom": 0.2, "centre_eV": -2.12, "lower_mark_eV": -4.3, "upper_mark_eV": -0.7}, "Ti 3d": {"electrons_per_atom": 2.0, "centre_eV": -4.08, "lower_mark_eV": -5.1, "upper_mark_eV": -1.9}, "O 2p": {"electrons_per_atom": 4.8, "centre_eV": -3.44, "lower_mark_eV": -4.9, "upper_mark_eV": -1.8}, "S 3p": {"electrons_per_atom": 4.7, "centre_eV": -1.74, "lower_mark_eV": -3.9, "upper_mark_eV": -0.5}}, "shares_within_0.3_eV_of_the_valence_band_top_percent": {"S 3p": 65, "Ag 4d": 16, "O 2p": 7, "Ti 3d": 4, "La 5d": 3, "La 4f": 2, "the rest": 3}, "shares_within_0.3_eV_of_the_conduction_band_bottom_percent": {"Ti 3d": 80, "O 2p": 6, "La 5d": 5, "S 3p": 4, "La 4f": 3, "the rest": 3}, "shares_of_the_highest_filled_state_percent": {"S 3p": 71, "Ag 4d": 14, "Ti 3d": 5, "La 4f": 3, "O 2p": 3, "La 5d": 2, "the rest": 2}, "shares_of_the_lowest_empty_state_percent": {"Ti 3d": 84, "O 2p": 7, "La 5d": 6, "La 4f": 2}}, "ground_state": {"method": "r²SCAN", "program": "our DFT code", "energy_above_hull_meV_per_atom": 0, "magnetic_order": "none"}, "run_times": {"this_property": ["Our DFT code, r²SCAN single point with density of states (80 atoms, 63 k-points, 126-point k-mesh for the density of states): 11 min on 16 vCPUs (AMD EPYC)."]}}